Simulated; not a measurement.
{"formula": "LuAgSn", "space_group": "P-62m", "property": "relaxed structure and formation energy", "method": {"name": "r²SCAN", "program": "dft", "known_error": "On alloys and other crystals with few anions or none in our tests, it missed measured formation enthalpies by 0.05 eV per atom and volumes by 1.5% on average. Its competing phases and elements may have used any of our builds. Put on one zero, their energies agreed within 0.13 meV per atom in nine of ten, but about one magnetic run in fifty ended in another state."}, "notes": ["A learned potential took the relaxation's first steps, and DFT finished it. No distortion of lower symmetry was looked for, except any that an order of spins or orbitals brings, so the crystal may be unstable against one.", "The values with spin–orbit coupling rest on a further run, with no atom moved. All the others leave it out.", "The hull is built from a list of measured and predicted phases of these elements, in the same method. Most of those were relaxed by a learned potential and then loosely by DFT, which in a few left the potential's cell as it was.", "In our tests the cohesive energies of 22 transition metals missed by 0.4 eV per atom on average, and a compound carries its elements' errors in proportion.", "The states at the Fermi level are averaged over about 0.1 eV.", "A label such as Sn1 counts that element's sites, in the structure's order.", "The formation energy is relative to hcp Lu (ferromagnetic in r²SCAN, unlike the real metal; the moments lower that metal by about 25 meV per Lu atom), fcc Ag and grey Sn.", "A real form can lie above another if it is made at high pressure or temperature. DFT can also misrank two forms, as r²SCAN puts rutile above anatase, and hcp Co above bcc.", "r²SCAN puts grey tin, the reference for Sn, about 0.1 eV per atom too far below white tin, the metal (against the real difference in Mehl et al., arXiv:2010.07168). So a metal's formation energy can be about 0.1 eV too high for each Sn atom, as our fit to measured intermetallics also finds, with a wide scatter. That changes its energy above the hull only where elemental Sn is a competing phase."], "structure": {"cell": {"a": 7.272, "c": 4.426}, "sites": [["Lu", "3f", 0.4312, 0, 0], ["Ag", "3g", 0.7535, 0, 0.5], ["Sn", "1a", 0, 0, 0], ["Sn", "2d", "1/3", "2/3", 0.5]], "relaxed_in": "r²SCAN", "before_relaxation": {"source": "a calculated one from the Materials Project", "space_group": "P-62m", "cell": {"a": 7.261, "c": 4.431}, "sites": [["Lu", "3f", 0.4317, 0, 0], ["Ag", "3g", 0.7541, 0, 0.5], ["Sn", "1a", 0, 0, 0], ["Sn", "2d", "1/3", "2/3", 0.5]]}}, "values": {"formation_energy_eV_per_atom": -0.534, "energy_above_hull_meV_per_atom": 15, "cohesive_energy_eV_per_atom": 4.02, "band_gap_eV": 0.0, "states_at_fermi_level_per_eV_per_atom": 0.13, "unenhanced_sommerfeld_coefficient_mJ_per_K2_per_mol_of_atoms": 0.3, "density_g_per_cm3": 9.87, "volume_Å3_per_atom": 22.52, "magnetic_order": "none", "formation_energy_with_spin_orbit_eV_per_atom": -0.533, "band_gap_with_spin_orbit_eV": 0.0, "states_at_fermi_level_with_spin_orbit_per_eV_per_atom": 0.13, "dimensions_of_bonding": 3, "is_polar": false, "nearest_neighbours_Å": {"Ag–Sn": 2.79, "Lu–Sn": 3.09}, "neighbours": {"Lu": "5 Sn (4 at 3.09 and 1 at 3.14 Å), 6 Ag (2 at 3.22 and 4 at 3.51 Å) and 4 Lu at 3.74 Å", "Ag": "4 Sn (2 at 2.79 and 2 at 2.85 Å), 2 Ag at 3.11 Å and 6 Lu (2 at 3.22 and 4 at 3.51 Å)", "Sn1": "6 Ag at 2.85 Å and 3 Lu at 3.14 Å", "Sn2": "3 Ag at 2.79 Å and 6 Lu at 3.09 Å"}, "lowest_mixture_of_other_formulas": [{"formula": "Lu6Sn5", "space_group": "Ibam", "share_of_atoms": 0.407, "formation_energy_eV_per_atom": -0.724, "structure_is_by_analogy": true}, {"formula": "Lu3Ag4Sn4", "space_group": "Immm", "share_of_atoms": 0.407, "formation_energy_eV_per_atom": -0.403, "structure_is_by_analogy": true}, {"formula": "Ag", "share_of_atoms": 0.185}], "energy_above_that_mixture_meV_per_atom": -75}, "notes_on_the_results": {"notes": ["The crystal lies 15 meV per atom above another structure of this formula, one from the Materials Project in space group P6_3mc. That structure has a formation energy of −0.548 eV per atom and 22.8 Å³ per atom, and is listed with 6 atoms in its primitive cell. On its own mesh of k-points, that structure's gap is zero in r²SCAN. The Materials Project or the COD lists a sample in that space group.", "The relaxed crystal is itself among the listed phases, one from the Materials Project, and the Materials Project or the COD lists a sample in its space group.", "No lower state came from starting with parallel spins.", "It has no gap, as the valence and conduction bands overlap, by at least 0.67 eV.", "With spin–orbit coupling it has no gap, as the valence and conduction bands overlap by at least 0.74 eV. Without it there is none, as they overlap by at least 0.67 eV. The two overlaps come from different k-points, so a change in them needn't all be the coupling's."]}, "run_times": {"relaxation_and_ground_state": ["r²SCAN single point, 5 runs (9 atoms): from 15 s to 21 s (both of those: 200 k-points, spin-polarised, light settings) on 4 vCPUs, summing to 89 s.", "r²SCAN relaxation (9 atoms, 225 k-points, 5 steps): 28 s on 4 vCPUs (Intel Xeon 6975P-C).", "r²SCAN single point with band energies, 3 runs (9 atoms, 324 k-points): from 12 s (bands at 8 k-points) to 46 s (bands at 25 k-points) on 4 vCPUs, summing to 88 s.", "r²SCAN single point with band energies (9 atoms, 324 k-points, bands at 307 k-points): 22 s on 16 vCPUs (AMD EPYC).", "r²SCAN single point with density of states (9 atoms, 112 k-points, 896-point k-mesh for the density of states): 26 s on 4 vCPUs (Intel Xeon 6975P-C).", "r²SCAN+SOC single point with density of states (9 atoms, 112 k-points, 896-point k-mesh for the density of states): 4 s on one H100 GPU.", "r²SCAN+SOC single point with band energies (9 atoms, 112 k-points, bands at 10 k-points): 35 s on 4 vCPUs (AMD EPYC 9R45).", "Together these used 24 vCPU-minutes and 4 s of an H100."]}}